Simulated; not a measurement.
{"formula": "BaAg2SnF8", "space_group": "P2/m", "property": "band gap", "method": {"name": "HSE06, without phonons or spin–orbit coupling, but for the values that name the coupling", "program": "dft", "known_error": "In our tests on 80 compounds of Cu or Ag, HSE06 missed the measured gap by 0.35 eV on average, and was usually too narrow."}, "notes": ["The change that spin–orbit coupling makes to the gap is from HSE06 made self-consistent with it."], "structure": {"cell": {"a": 4.48, "b": 7.812, "c": 5.542, "beta": 97.31}, "sites": [["Ag", "2i", 0, 0.2487, 0], ["Ba", "1g", 0.5, 0, 0.5], ["Sn", "1h", 0.5, 0.5, 0.5], ["F", "2m", 0.0308, 0, 0.7558], ["F", "2n", 0.1166, 0.5, 0.2816], ["F", "4o", 0.3897, 0.3091, 0.7092]], "relaxed_in": "r²SCAN", "starting_structure": "a calculated one from the Alexandria database"}, "values": {"band_gap_eV": 3.44, "gap_type": "direct", "valence_top_at": "Γ", "conduction_bottom_at": "Γ", "least_direct_gap_eV": 3.44, "band_gap_with_spin_orbit_eV": 3.38, "least_direct_gap_with_spin_orbit_eV": 3.38}, "ground_state": {"method": "r²SCAN", "program": "dft", "energy_above_hull_meV_per_atom": 73, "band_gap_eV": 1.99, "band_gap_with_spin_orbit_eV": 1.93, "magnetic_order": "none"}, "run_times": {"this_property": ["HSE06 single point with band energies (12 atoms, 48 k-points, bands at 4 k-points): 22 s on 16 vCPUs (AMD EPYC).", "HSE06 single point (12 atoms, 24 k-points): 10 s on 16 vCPUs (AMD EPYC).", "HSE06+SOC single point (12 atoms, 24 k-points): 1.8 min on 16 vCPUs (AMD EPYC).", "Together these used 37 vCPU-minutes."]}}